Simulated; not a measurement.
{"series": "CH4* → CH3* + H* on Ru(0001)", "what_changes": "the layer that covers the face", "about": "These values are gathered from the members' own records, and the series may have further members that aren't given here. A pair of members is compared in the methods that have both. The methods disagree on it if two put it in opposite orders, each by more than any stated margin, and it's otherwise too close to tell if one is within that margin. Signs are counted likewise. A percentage is null where the mean size is within the margin. Agreement between methods doesn't show that they're right.", "quantities": [{"quantity": "the top above the free molecule, in eV", "methods_and_checks": ["Plane-wave PAW DFT. rev-vdW-DF2 made the structures and vibrations, from starts that learned potentials proposed, and r²SCAN+rVV10, optB88-vdW and RPBE are single points on those structures. optB88-vdW is close kin to rev-vdW-DF2, so their agreement shows little. RPBE has no dispersion, so it binds large fragments too weakly, to the slab and to each other. A star marks what is adsorbed. Energies are electronic, with no zero-point energy unless they say so. PET-MAD ran with D3 dispersion. A covered cell keeps its whole layer, and no barrier to getting through that is counted. Against 15 barriers of small molecules on Ru, Rh, Ir and NiAl, derived from measurements (three are those of functionals that match molecular beams, one of them RPBE), the mean absolute error was 0.41 eV (46% of the mean size) in rev-vdW-DF2, 0.50 (55%) in r²SCAN+rVV10, 0.35 (39%) in optB88-vdW and 0.16 (18%) in RPBE. On average rev-vdW-DF2 put the 7 from the gas 0.56 eV (77%) too low, the 5 splittings on the surface 0.29 eV (31%) too low and the 3 recombinations 0.28 eV (22%) too high. In rev-vdW-DF2, 29 differences between them of over 0.2 eV (0.87 on average) were 58% off, and 86% had the right sign. So rev-vdW-DF2 missed our pass mark (0.2 eV and 25%, with differences under 50% off and 85% right in sign). RPBE met it. Trends between faces are barely tested. No measured case had a halogen, a precursor or a large ligand, or was on Mo or a silicide. That check is of clean faces. Among spectators only two values were checked, water's binding among O on Ru and CO's barrier to burning among O on Rh (with 0.44 of a layer, against the measured 0.5), and the mean absolute error was 0.18 eV (20% of the mean size) in rev-vdW-DF2, 0.33 (37%) in r²SCAN+rVV10, 0.18 (21%) in optB88-vdW and 0.27 (30%) in RPBE. These are too few for a pass."], "members": [{"member": "none", "rev-vdW-DF2": 0.52, "r²SCAN+rVV10": 0.43, "optB88-vdW": 0.59, "RPBE": 1.08}, {"member": "I*, 6 in the cell, or 5.9 a nm²", "rev-vdW-DF2": 0.54, "r²SCAN+rVV10": 0.43, "optB88-vdW": 0.6, "RPBE": 1.36}, {"member": "CH3*, 7 in the cell, or 6.9 a nm²", "rev-vdW-DF2": 0.6, "r²SCAN+rVV10": 0.55, "optB88-vdW": 0.62, "RPBE": 1.36}, {"member": "CH*, 14 in the cell, or 13.8 a nm²", "rev-vdW-DF2": 1.67, "r²SCAN+rVV10": 1.64, "optB88-vdW": 1.81, "RPBE": 2.58}], "agreement": {"margin": 0.05, "all methods but RPBE": {"on_each_member's_sign": {"agree": 4, "disagree": 0}, "on_each_pair's_order": {"agree": 3, "disagree": 0, "too_close_to_tell": 3}}, "all methods": {"on_each_member's_sign": {"agree": 4, "disagree": 0}, "on_each_pair's_order": {"agree": 3, "disagree": 0, "too_close_to_tell": 3}}, "r²SCAN+rVV10 against rev-vdW-DF2": {"on_each_member's_sign": {"agree": 4, "disagree": 0}, "on_each_pair's_order": {"agree": 5, "disagree": 0, "too_close_to_tell": 1}, "mean_difference": -0.07, "mean_absolute_difference_as_percent_of_the_mean_size": 8.4, "mean_absolute_difference_in_changes_between_members_as_percent_of_their_mean_size": 8.0}, "optB88-vdW against rev-vdW-DF2": {"on_each_member's_sign": {"agree": 4, "disagree": 0}, "on_each_pair's_order": {"agree": 3, "disagree": 0, "too_close_to_tell": 3}, "mean_difference": 0.0725, "mean_absolute_difference_as_percent_of_the_mean_size": 8.7, "mean_absolute_difference_in_changes_between_members_as_percent_of_their_mean_size": 10.5}, "RPBE against rev-vdW-DF2": {"on_each_member's_sign": {"agree": 4, "disagree": 0}, "on_each_pair's_order": {"agree": 4, "disagree": 0, "too_close_to_tell": 2}, "mean_difference": 0.763, "mean_absolute_difference_as_percent_of_the_mean_size": 91.6, "mean_absolute_difference_in_changes_between_members_as_percent_of_their_mean_size": 31.6}}}]}